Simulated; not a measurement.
{"formula": "Tl6PaCl12", "space_group": "R-3", "property": "relaxed structure and formation energy", "method": {"name": "r²SCAN+rVV10", "program": "dft", "known_error": "On compounds of Pa to Cm in our tests, with or without rVV10, it missed over 50 measured formation enthalpies by 0.07 to 0.08 eV per atom and 147 volumes by 2.2% on average. Its competing phases and elements may have used any of our builds. Put on one zero, their energies agreed within 0.13 meV per atom in nine of ten, but about one magnetic run in fifty ended in another state."}, "notes": ["DFT took every step of the relaxation. No distortion of lower symmetry was looked for, except any that an order of spins or orbitals brings, so the crystal may be unstable against one.", "The values with spin–orbit coupling rest on a further run, with no atom moved and the spins started along c. All the others leave it out. With Pa to Cm we haven't tested the coupling's effect on the formation energy against measurement, and it can differ much between functionals and between programs.", "The hull is built from a list of measured and predicted phases of these elements, in the same method. Most of those were relaxed by a learned potential and then loosely by DFT, which in a few left the potential's cell as it was.", "In our tests the cohesive energies of Th to Cm missed by up to 1 eV per atom.", "Without spin–orbit coupling, which lowers free atoms of Tl, Pb, Bi and Po, the cohesive energy is too high.", "The states at the Fermi level are averaged over about 0.1 eV.", "A label such as Cl1 counts that element's sites, in the structure's order.", "The formation energy is relative to hcp Tl, tetragonal Pa and Cl₂ molecules.", "Our list of phases has no other structure of this formula, so none was compared.", "Few compounds of Pa have been made, so a missing competing phase is likelier than usual.", "Protactinium has no stable isotope, so this crystal is radioactive.", "Without a U, r²SCAN+rVV10 can turn an insulating oxide or halide with moments into a metal.", "r²SCAN+rVV10 can give a metal moments that are too large, or that the real one lacks, and can choose the wrong order."], "caution": "Some of these results are doubtful; see the notes after them.", "structure": {"cell": {"a": 13.207, "c": 12.171}, "sites": [["Tl", "18f", 0.0375, 0.2605, 0.6203], ["Pa", "3a", 0, 0, 0], ["Cl", "18f", 0.0333, 0.2066, 0.3791], ["Cl", "18f", 0.0676, 0.1826, 0.8816]], "relaxed_in": "r²SCAN+rVV10", "before_relaxation": {"source": "a calculated one from the Alexandria database", "space_group": "R-3", "cell": {"a": 13.799, "c": 13.043}, "sites": [["Tl", "18f", 0.0223, 0.2405, 0.6245], ["Pa", "3a", 0, 0, 0], ["Cl", "18f", 0.0217, 0.2149, 0.3906], ["Cl", "18f", 0.0425, 0.1695, 0.888]]}}, "values": {"formation_energy_eV_per_atom": -1.421, "energy_above_hull_meV_per_atom": 89, "cohesive_energy_eV_per_atom": 3.35, "band_gap_eV": 0.0, "states_at_fermi_level_per_eV_per_atom": 0.58, "unenhanced_sommerfeld_coefficient_mJ_per_K2_per_mol_of_atoms": 1.37, "density_g_per_cm3": 5.1, "volume_Å3_per_atom": 32.25, "magnetic_order": "ferromagnetic", "kind_of_order_is_decided_in_this_method": false, "net_moment_μB_per_formula_unit": 1.0, "formation_energy_with_spin_orbit_eV_per_atom": -1.372, "band_gap_with_spin_orbit_eV": 0.0, "states_at_fermi_level_with_spin_orbit_per_eV_per_atom": 0.59, "dimensions_of_bonding": 3, "is_polar": false, "nearest_neighbours_Å": {"Pa–Cl": 2.56, "Tl–Cl": 2.9}, "neighbours": {"Tl": "6 Cl at 2.90 to 3.47 Å [1 more Cl at 3.59 Å]", "Pa": "6 Cl at 2.56 Å [PaCl₆ octahedron]", "Cl1": "4 Tl at 2.90 to 3.11 Å", "Cl2": "1 Pa at 2.56 Å and 2 Tl at 3.43 and 3.47 Å"}, "lowest_mixture_of_other_formulas": [{"formula": "TlPaCl6", "space_group": "R-3", "share_of_atoms": 0.421, "formation_energy_eV_per_atom": -1.959, "structure_is_from": "OQMD"}, {"formula": "TlCl", "space_group": "Pm-3m", "share_of_atoms": 0.316, "formation_energy_eV_per_atom": -1.214, "structure_is_from": "the Materials Project"}, {"formula": "Tl2Cl3", "space_group": "Pnma", "share_of_atoms": 0.263, "formation_energy_eV_per_atom": -1.147, "structure_is_from": "the Materials Project"}], "energy_above_that_mixture_meV_per_atom": 89}, "notes_on_the_results": {"notes": ["Through its 6 Cl, Tl shares edges with 5 Tl, and corners with 4 Tl (Tl–Cl–Tl 108 to 143°) and 2 Pa. Through its 6 Cl, Pa shares corners with 12 Tl.", "Started from a learned potential's guess instead, DFT relaxes the crystal into another form, which isn't clearly lower.", "The magnetic order is undecided, since the lowest states are too close to rank with confidence.", "Its Fermi level lies less than 0.1 eV below a gap of about 1.1 eV, with 1 hole between them for every 19 atoms."]}, "run_times": {"relaxation_and_ground_state": ["The learned potential PET-MAD, first guess at the structure, which DFT may not use (19 atoms): 17 s on 4 vCPUs (AMD EPYC).", "r²SCAN+rVV10 single point, 14 runs: from 6 s (19 atoms, 54 k-points, light settings) to 49 s (38 atoms, 32 k-points, spin-polarised, light settings) on 16 vCPUs (Intel Xeon), summing to 4.6 min.", "r²SCAN+rVV10 relaxation, 9 runs (19 atoms): from 11 s (28 k-points, spin-polarised, 2 steps) to 57 s (81 k-points, spin-polarised, 7 steps) on 16 vCPUs (Intel Xeon), summing to 4.6 min.", "r²SCAN+rVV10 single point with band energies, 2 runs (19 atoms, 160 k-points, spin-polarised): 49 s (bands at 50 k-points) and 54 s (bands at 79 k-points) on 16 vCPUs (Intel Xeon).", "r²SCAN+rVV10 single point with density of states (19 atoms, 54 k-points, 432-point k-mesh for the density of states, spin-polarised): 34 s on 16 vCPUs (Intel Xeon).", "r²SCAN+rVV10+SOC single point with density of states (19 atoms, 54 k-points, 432-point k-mesh for the density of states): 73 s on 16 vCPUs (Intel Xeon).", "Together these used 3.4 vCPU-hours."]}}